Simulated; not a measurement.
{"formula": "Ca6ZnGa5", "space_group": "Cmmm", "property": "relaxed structure and formation energy", "method": {"name": "r²SCAN", "program": "dft", "known_error": "On alloys and other crystals with few anions or none in our tests, it missed measured formation enthalpies by 0.05 eV per atom and volumes by 1.5% on average. Its competing phases and elements may have used any of our builds. Put on one zero, their energies agreed within 0.13 meV per atom in nine of ten, but about one magnetic run in fifty ended in another state."}, "notes": ["A learned potential took the relaxation's first steps, and DFT finished it. No distortion of lower symmetry was looked for, except any that an order of spins or orbitals brings, so the crystal may be unstable against one.", "The hull is built from a list of measured and predicted phases of these elements, in the same method. Most of those were relaxed by a learned potential and then loosely by DFT, which in a few left the potential's cell as it was.", "The states at the Fermi level are averaged over about 0.1 eV.", "A label such as Ca1 counts that element's sites, in the structure's order.", "The formation energy is relative to fcc Ca, hcp Zn and α-Ga.", "Our list of phases has no other structure of this formula, so none was compared."], "values": {"formation_energy_eV_per_atom": -0.442, "energy_above_hull_meV_per_atom": 58, "cohesive_energy_eV_per_atom": 2.79, "band_gap_eV": 0.0, "states_at_fermi_level_per_eV_per_atom": 0.45, "unenhanced_sommerfeld_coefficient_mJ_per_K2_per_mol_of_atoms": 1.06, "density_g_per_cm3": 3.73, "volume_Å3_per_atom": 24.28, "magnetic_order": "none", "dimensions_of_bonding": 3, "is_polar": false, "nearest_neighbours_Å": {"Ca–Ga": 3.14, "Ca–Zn": 3.16}, "neighbours": {"Ca1": "6 Ga (2 at 3.14 and 4 at 3.16 Å), 2 Zn at 3.16 Å and 6 Ca (4 at 3.64, 1 at 3.67 and 1 at 3.68 Å)", "Ca2": "7 Ga (6 at 3.16 and 1 at 3.18 Å), 1 Zn at 3.16 Å and 6 Ca (2 at 3.63, 2 at 3.64 and 2 at 3.68 Å)", "Zn": "8 Ca at 3.16 Å", "Ga1": "8 Ca at 3.16 Å", "Ga2": "8 Ca (2 at 3.14, 4 at 3.16 and 2 at 3.18 Å)", "Ga3": "8 Ca at 3.16 Å"}, "shortest_distances_of_other_pairs_Å": {"Zn–Ga": 3.62, "Ga–Ga": 3.63}, "lowest_mixture_of_other_formulas": [{"formula": "Ca8Ga7", "space_group": "P2_13", "share_of_atoms": 0.833, "formation_energy_eV_per_atom": -0.519, "structure_is_by_analogy": true}, {"formula": "Ca2Zn3Ga", "space_group": "Cm", "share_of_atoms": 0.167, "formation_energy_eV_per_atom": -0.406, "structure_is_from": "the Materials Project"}], "energy_above_that_mixture_meV_per_atom": 58}, "structure": {"cell": {"a": 5.139, "b": 15.421, "c": 7.352}, "sites": [["Ca", "4k", 0, 0, 0.2503], ["Ca", "8n", 0, 0.3332, 0.25], ["Zn", "2b", 0.5, 0, 0], ["Ga", "2c", 0.5, 0, 0.5], ["Ga", "4i", 0, 0.1652, 0], ["Ga", "4j", 0, 0.1664, 0.5]], "relaxed_in": "r²SCAN", "before_relaxation": {"source": "a calculated one from the Alexandria database", "space_group": "Cmmm", "cell": {"a": 5.18, "b": 15.567, "c": 7.383}, "sites": [["Ca", "4k", 0, 0, 0.2513], ["Ca", "8n", 0, 0.3332, 0.2512], ["Zn", "2b", 0.5, 0, 0], ["Ga", "2c", 0.5, 0, 0.5], ["Ga", "4i", 0, 0.1666, 0], ["Ga", "4j", 0, 0.1668, 0.5]]}}, "notes_on_the_results": {"notes": ["No moments survive from a start with parallel spins."]}, "run_times": {"relaxation_and_ground_state": ["The learned potential PET-MAD, first guess at the structure, which DFT may not use (12 atoms): 15 s on 4 vCPUs (AMD EPYC).", "r²SCAN single point, 2 runs (12 atoms): 14 s (144 k-points, light settings) and 33 s (48 k-points, spin-polarised) on 4 vCPUs (AMD EPYC).", "r²SCAN single point, 2 runs (12 atoms): 8 s (144 k-points, spin-polarised, light settings) and 11 s (320 k-points) on 16 vCPUs (AMD EPYC).", "r²SCAN relaxation (12 atoms, 144 k-points, 4 steps): 9 s on 16 vCPUs (AMD EPYC).", "r²SCAN single point with band energies (12 atoms, 160 k-points, bands at 152 k-points): 20 s on 16 vCPUs (AMD EPYC).", "Together these used 17 vCPU-minutes."]}}